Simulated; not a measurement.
{"formula": "Ti5In2Ga", "space_group": "I4/mmm", "property": "altermagnetism and spin splitting", "method": {"name": "r²SCAN", "program": "dft", "known_error": "Its classing of a given order agreed with a second analysis for all 137 antiferromagnets in our tests, so it is as sure as the calculated order and structure."}, "notes": ["In the calculated order, spins are opposed in all of the Ti1–Ti2 pairs at 2.85 Å and in none of the Ti2–Ti2 pairs at 2.89 Å. An element's sites are numbered as they come in the structure. The real crystal's pattern can be another.", "The remaining notes are on the crystal's structure and ground state.", "r²SCAN can give a metal moments that are too large, or that the real one lacks, and can choose the wrong order."], "caution": "The crystal's structure or ground state is in some doubt; see the notes after the results.", "values": {"is_altermagnet": false, "largest_spin_moment_within_a_sphere_μB": 0.58, "best_other_order_less_best_altermagnet_meV_per_magnetic_atom": -14}, "structure": {"cell": {"a": 4.092, "c": 17.007}, "sites": [["Ti", "2a", 0, 0, 0], ["Ti", "8g", 0, 0.5, 0.1168], ["In", "4e", 0, 0, 0.2492], ["Ga", "2b", 0, 0, 0.5]], "relaxed_in": "r²SCAN", "starting_structure": "a calculated one from the Alexandria database"}, "ground_state": {"method": "r²SCAN", "program": "dft", "energy_above_hull_meV_per_atom": 35, "magnetic_order": "antiferromagnetic", "kind_of_order_is_decided_in_this_method": false}, "notes_on_the_results": {"notes": ["It isn't an altermagnet, since a translation takes one spin's atoms to the other's, which makes the two spins' bands the same at every k-point. Of the orders that were searched, the best altermagnet lies 14 meV per Ti higher. That compares the best order of each sort on the structure and k-points of the search's rougher runs, and so leaves out what each gains by relaxing.", "The remaining notes are on the crystal's structure and ground state.", "The magnetic order is undecided, since the lowest states are too close to rank with confidence."]}}